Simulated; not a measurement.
{"formula": "Ba3InS4Cl", "space_group": "I4/mcm", "property": "an insulator's quasiparticle gap, with spin–orbit coupling", "method": {"name": "G₀W₀ with spin–orbit coupling, starting from the crystal as relaxed in r²SCAN+rVV10", "program": "dft", "run_in": "G₀W₀ with spin–orbit coupling", "as_run": ["G₀W₀ from r²SCAN, by the DFT code, on the structure that r²SCAN+rVV10 relaxed in the DFT code, with the screening's full dependence on frequency and without phonons. Each band edge is then moved as spin–orbit coupling moves it in r²SCAN."], "by_quantity": ["band gap, least direct gap: G₀W₀ from r²SCAN, plus r²SCAN's shift by spin–orbit coupling"], "in_general": "One step of many-body perturbation theory corrects the band edges, usually r²SCAN's. With elements beyond Ni, each then moves as spin–orbit coupling moves it in r²SCAN. Excitons and phonons are left out. On 23 heavy-atom crystals it missed measured gaps by 0.2 eV on average and 0.9 at worst, mostly too wide. Beyond those, CsF's was 0.8 too narrow. Copper's filled d levels make gaps about 1 eV too narrow, probably partly because our basis is incomplete. The DFT code calculates the quasiparticle levels, and r²SCAN's with and without the coupling. Our own scripts extrapolate the first in plane waves and k-points, interpolate them onto the crystal's denser bands, and add the coupling's effect.", "caveats": ["No parameter was fitted to measurement, but r²SCAN is G₀W₀'s usual start here because it came nearest to measured gaps in tests, which may have included this crystal."]}, "notes": ["G₀W₀ from r²SCAN, by the DFT code, on the structure that r²SCAN+rVV10 relaxed in the DFT code, with the screening's full dependence on frequency and without phonons. Each band edge is then moved as spin–orbit coupling moves it in r²SCAN."], "values": {"band_gap_by_G₀W₀_plus_r²SCAN's_shift_by_spin–orbit_coupling_in_eV": 4.51, "least_direct_gap_by_G₀W₀_plus_r²SCAN's_shift_by_spin–orbit_coupling_in_eV": 4.65, "excess_of_the_least_direct_gap_over_the_band_gap_by_G₀W₀_plus_r²SCAN's_shift_by_spin–orbit_coupling_in_eV": 0.15}, "structure": {"cell": {"a": 8.335, "c": 14.435}, "sites": [["Ba", "4a", 0, 0, 0.25], ["Ba", "8h", 0.1533, 0.6533, 0], ["In", "4b", 0, 0.5, 0.25], ["S", "16l", 0.1597, 0.6597, 0.3574], ["Cl", "4c", 0, 0, 0]], "relaxed_in": "r²SCAN+rVV10", "starting_structure": "a measured one from the Crystallography Open Database"}, "notes_on_the_results": {"notes": ["Band gap in G₀W₀, with spin–orbit coupling: 4.51 eV, indirect, from Γ to the zone-boundary point k = (0, 0, 1). The least direct gap is 4.65 eV, at the zone-boundary point k = (0, 0, 1). Here k is in the reciprocal axes of the conventional cell. Without the coupling the band gap is 4.52 eV. The steps and the error that follow are of that gap.", "In r²SCAN without rVV10, G₀W₀'s two edge states lie 3.29 eV apart. With bare exact exchange in place of r²SCAN's exchange and correlation they would lie 10.2 eV apart, so screening takes back 5.7 eV. The quasiparticles' weights Z are 0.78 at the top and 0.82 at the bottom.", "Convergence: 16 k-points, with the screening and the empty bands cut off at 100 eV, give an unconverged 4.39 eV. Extrapolating the mesh, from 9 and 16 points, changes that by −0.01 eV. Extrapolating the basis, by runs with harder PAW files and cutoffs of up to 260 eV on a coarser mesh, and by a remainder that is fitted to higher cutoffs in small cells, changes it by +0.14 eV. The numerical error is about ±0.06 eV, mostly from the basis."], "on_the_method": {"caveats": ["The numerical error is about ±0.06 eV, mostly from the basis."], "uncertainty_of_the_calculation": {"band gap": "0.06 eV"}}}, "run_times": {"this_calculation": ["G₀W₀@r²SCAN quasiparticle energies with their ground state, 3 runs (18 atoms): from 33 s (9 k-points, 1,213 bands, 100 eV screening cutoff) to 55 s (16 k-points, 1,213 bands, 100 eV screening cutoff) on 16 vCPUs (Intel Xeon), summing to 2.1 min.", "G₀W₀@r²SCAN quasiparticle energies with their ground state, 2 runs (18 atoms, 1 k-point): 21 s (1,213 bands, 100 eV screening cutoff) and 37 s (1,307 bands, 105 eV screening cutoff) on 4 vCPUs (AMD EPYC).", "G₀W₀@r²SCAN quasiparticle energies with their ground state (18 atoms, 1 k-point, 4,856 bands, 260 eV screening cutoff): 59 s on 60 vCPUs (AMD EPYC).", "r²SCAN+rVV10 single point with band energies (18 atoms, 16 k-points, bands at 4 k-points): 10 s on 4 vCPUs (AMD EPYC).", "r²SCAN single point, 2 runs (18 atoms): 8 s (16 k-points) and 17 s (75 k-points) on 4 vCPUs (AMD EPYC).", "r²SCAN single point with band energies (18 atoms, 16 k-points, bands at 38 k-points): 10 s on 16 vCPUs (AMD EPYC).", "r²SCAN single point with band energies, 2 runs (18 atoms, 16 k-points): 15 s (bands at 13 k-points) and 15 s (bands at 6 k-points) on 4 vCPUs (AMD EPYC).", "r²SCAN+SOC single point with band energies (18 atoms, 16 k-points, with a search for the band edges over many further k-points): 45 s on 16 vCPUs (AMD EPYC).", "Together these used 1.9 vCPU-hours."]}}